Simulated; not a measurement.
{"material": "V2AlC", "structure_type": "211 MAX phase", "space_group": "P6_3/mmc (194)", "method": "Plane-wave PAW DFT, on a perfect, fully ordered crystal. r²SCAN, PBEsol and RPBE each relaxed it at 0 K within its space group, and searched its primitive cell for a lower electronic or magnetic state. Each keeps its own lattice. The main method is r²SCAN, whose lattice and moments any further method takes, with no such search. Spin–orbit coupling is left out unless it's named. Each film or square line is a flawless single crystal at 295 K, with the bulk's bands, and with walls that are assumed to scatter every electron diffusely. Grain boundaries, liners, surface states and confinement are left out, so the narrowest widths only show that model's limit. It's solved in the relaxation-time approximation, in which each state takes the transport time of the nearest patch of the Fermi surface in the bulk's full Boltzmann solution for scattering by phonons. A mean is over 192 evenly spread orientations, as for long grains in series.", "lab_check": "This model passed its lab check on elemental metals' films. With diffuse faces the main method differed from 16 measured rises in resistivity of thin single-crystal films, of 6 elemental metals and nearly all from one laboratory, by 39% on average (12 too low), where our limit for passing is 50%, and gave about half of the one magnet's. It differed from 12 less certain values by a factor of 1.5 on average. An earlier study of this model missed a stricter limit on more films. Lines are unchecked. No compound has a firm check.", "conventional_cell_by_method": {"r²SCAN": {"a_A": 2.8852, "c_A": 13.1186}, "PBEsol": {"a_A": 2.878, "c_A": 13.0266}, "RPBE": {"a_A": 2.9233, "c_A": 13.2296}}, "primitive_cell_in_r²SCAN": {"vectors_A": [[2.8852, 0.0, 0.0], [-1.4426, 2.4987, 0.0], [0.0, 0.0, 13.1186]], "fractional_sites": [["Al", 0.3333, 0.6667, 0.25], ["Al", 0.6667, 0.3333, 0.75], ["V", 0.3333, 0.6667, 0.5856], ["V", 0.6667, 0.3333, 0.4144], ["V", 0.6667, 0.3333, 0.0856], ["V", 0.3333, 0.6667, 0.9144], ["C", 0.0, 0.0, 0.0], ["C", 0.0, 0.0, 0.5]]}, "largest_difference_from_a_fuller_solution_on_the_Cartesian_axes_at_5_to_20_nm_percent": {"r²SCAN": 0.8, "PBEsol": 0.5, "RPBE": 0.7}, "widths_nm": [2, 3, 4, 5, 7, 10, 15, 20, 30, 50], "mean_resistivity_uohm_cm": {"r²SCAN": {"bulk": 29.4, "film": [72.2, 59.1, 52.1, 47.7, 42.5, 38.5, 35.3, 33.7, 32.2, 31.0], "line": [121.0, 90.6, 75.4, 66.1, 55.4, 47.4, 41.1, 38.0, 34.9, 32.6]}, "PBEsol": {"bulk": 23.7, "film": [64.4, 52.1, 45.5, 41.3, 36.4, 32.6, 29.5, 27.9, 26.4, 25.3], "line": [112.0, 83.1, 68.4, 59.4, 49.1, 41.2, 35.1, 32.1, 29.1, 26.8]}, "RPBE": {"bulk": 27.3, "film": [68.8, 56.1, 49.3, 45.1, 40.1, 36.1, 33.0, 31.5, 30.0, 28.9], "line": [116.0, 87.0, 72.1, 63.1, 52.7, 44.8, 38.7, 35.6, 32.7, 30.4]}}, "least_and_most_of_the_orientations_tried_in_r²SCAN_uohm_cm": {"film": {"5 nm": [17.9, 97.1], "10 nm": [15.8, 79.0], "20 nm": [14.8, 69.4]}, "line": {"5 nm": [26.9, 134.0], "10 nm": [20.4, 96.7], "20 nm": [17.0, 78.1]}}, "by_top_face_in_r²SCAN_uohm_cm": {"(0001), with the current along [11-20]": {"film": {"5 nm": 17.9, "10 nm": 15.8, "20 nm": 14.8}, "line": {"5 nm": 26.9, "10 nm": 20.4, "20 nm": 17.0}}, "(0001), with the current at right angles to [11-20]": {"film": {"5 nm": 17.9, "10 nm": 15.8, "20 nm": 14.8}, "line": {"5 nm": 28.1, "10 nm": 21.0, "20 nm": 17.3}}, "(10-10), with the current along [-12-10]": {"film": {"5 nm": 22.5, "10 nm": 18.4, "20 nm": 16.1}, "line": {"5 nm": 26.9, "10 nm": 20.4, "20 nm": 17.0}}, "(10-10), with the current at right angles to [-12-10]": {"film": {"5 nm": 96.6, "10 nm": 78.8, "20 nm": 69.3}, "line": {"5 nm": 134.0, "10 nm": 96.7, "20 nm": 78.1}}, "(11-20), with the current along [1-100]": {"film": {"5 nm": 24.0, "10 nm": 19.1, "20 nm": 16.4}, "line": {"5 nm": 28.1, "10 nm": 21.0, "20 nm": 17.3}}, "(11-20), with the current at right angles to [1-100]": {"film": {"5 nm": 97.1, "10 nm": 79.0, "20 nm": 69.4}, "line": {"5 nm": 133.0, "10 nm": 96.7, "20 nm": 78.1}}, "(10-11), with the current along [-12-10]": {"film": {"5 nm": 22.5, "10 nm": 18.4, "20 nm": 16.1}, "line": {"5 nm": 27.0, "10 nm": 20.4, "20 nm": 17.1}}, "(10-11), with the current at right angles to [-12-10]": {"film": {"5 nm": 94.6, "10 nm": 76.9, "20 nm": 67.5}, "line": {"5 nm": 130.0, "10 nm": 94.3, "20 nm": 76.1}}}, "mean_resistivity_of_a_10_nm_line": {"range_across_methods_as_percent_of_their_mean": 14.0, "over_copper's_in_the_same_functional": {"r²SCAN": 5.83, "PBEsol": 5.14, "RPBE": 5.16}}, "mean_resistivity_of_a_5_nm_line": {"range_across_methods_as_percent_of_their_mean": 11.0, "over_copper's_in_the_same_functional": {"r²SCAN": 4.56, "PBEsol": 4.14, "RPBE": 4.09}}, "run_times": ["r²SCAN relaxation of the crystal, with a search for lower electronic states, in the DFT code (8 atoms): 50 s on 32 vCPUs (AMD EPYC).", "PBEsol relaxation of the crystal, with a search for lower electronic states, in the DFT code (8 atoms): 39 s on 32 vCPUs (AMD EPYC).", "RPBE relaxation of the crystal, with a search for lower electronic states, in the DFT code (8 atoms): 41 s on 32 vCPUs (AMD EPYC).", "r²SCAN phonons and phonon-limited resistivity, in the DFT code (8 atoms): 1,555 s on 32 vCPUs (Intel Xeon).", "PBEsol phonons and phonon-limited resistivity, in the DFT code (8 atoms): 763 s on 32 vCPUs (AMD EPYC).", "RPBE phonons and phonon-limited resistivity, in the DFT code (8 atoms): 610 s on 32 vCPUs (AMD EPYC)."]}